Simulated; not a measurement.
{"step": "CH3CHCHC* → CH3CCHC* + H*", "face": "NiSi(111)", "about": "Part of a network of reactions for the thermal atomic layer deposition of NiSi on itself. The slab was cut from the crystal at rev-vdW-DF2's lattice (a = 5.156, b = 3.364, c = 5.600 Å), and is 8.2 Å thick, with its lowest 57% of atoms held and Ni and Si outermost. In rev-vdW-DF2 it had the lowest surface energy, by only 1 to 3%, of 39 endings of 9 low-index faces that aren't polar, each in its smallest cell, at chemical potentials midway between those of the film's equilibria with its two neighbouring solids. In rev-vdW-DF2's tests of this slab with Cl, CO and an adatom, a finer k-mesh than the energies' moved an energy of adsorption by up to 0.01 eV (0.8%), a wider cell (where the site was the same) by 0.009 eV (0.7%), and more held layers by 0.03 eV (2.3%), where the percentages are of those energies' mean size.", "method": "Plane-wave PAW DFT in our DFT code. rev-vdW-DF2 made the structures and vibrations, from starts that learned potentials proposed, and r²SCAN+rVV10, optB88-vdW and RPBE are single points on those structures. optB88-vdW is close kin to rev-vdW-DF2, so their agreement shows little, and RPBE has no dispersion, so it binds large fragments too weakly. A star marks what is adsorbed. Each fragment is alone in its cell on a clean face, where a film that grows is crowded and rough. Energies are electronic, with no zero-point energy unless they say so. The slab is Ni42Si48, with its lowest 51 atoms held, in a cell of 1.16 nm² by 25 Å, with a dipole correction. Its k-mesh is 2×2 shifted for structures and 3×3 shifted for energies, which are extrapolated from a Gaussian smearing of 0.2 eV. Each energy had a search for lower electronic states. rev-vdW-DF2's also tested for a magnet, and the other methods have spin only where it found one. Wavenumbers are with the slab held still, so by the reduced mass the stretch of a bond to one of its atoms is too low, by up to about half where that atom is much the lighter. Reactants and products are each at their lowest found, and apart, from runs that aren't among those timed here. Atoms count as bonded within 1.22 times the sum of their covalent radii plus 0.1 Å, and hollows of different stacking aren't told apart.", "search": "The learned potential PET-MAD began 18 scans and 40 guesses with the bonds half made, and refined the lowest, which it also tried at 24 other places. Another learned potential climbed from 32 copies of the lowest tops. DFT tried 2 of the lowest paths, and a lower one may exist. Moves between sites and conformers are taken to be faster than the step. One calculator jumped between all these structures, which is the likely cause of any warning on its trajectory's energy.", "known_errors": ["Against 15 barriers of small molecules on Ru, Rh, Ir and NiAl, derived from measurements (three are those of functionals that match molecular beams, one of them RPBE), the mean absolute error was 0.41 eV (46% of the mean size) in rev-vdW-DF2, 0.50 (55%) in r²SCAN+rVV10, 0.35 (39%) in optB88-vdW and 0.16 (18%) in RPBE. On average rev-vdW-DF2 put the 7 from the gas 0.56 eV (77%) too low, the 5 splittings on the surface 0.29 eV (31%) too low and the 3 recombinations 0.28 eV (22%) too high. In rev-vdW-DF2, 29 differences between them of over 0.2 eV (0.87 on average) were 58% off, and 86% had the right sign. So rev-vdW-DF2 missed our pass mark (0.2 eV and 25%, with differences under 50% off and 85% right in sign). RPBE met it. Trends between faces are barely tested. No measured case had a halogen, a precursor or a large ligand, or was on Mo or a silicide.", "A random 162 steps were searched again on PET-MAD alone, about three times as hard and from another seed. In rev-vdW-DF2 its top was over 0.1 eV lower (about 14% of a typical barrier) in 24, and that much higher in 11. Only 10 of the lower ones were converged saddles that lead to the products, and those were at most 0.5 eV lower.", "As a test of the program alone, VASP made r²SCAN+rVV10 single points on the same structures for 1099 steps of smaller fragments without spin. Its barriers differed from our DFT code's by a mean 0.004 eV (0.6% of their mean size), and by at most 0.03."], "outcome": "The top is a saddle that was converged on DFT's forces, with a negative curvature along its mode. DFT relaxations from its two sides gave the structures before and after it. Those could stop at 0.05 eV/Å, so either may be a shelf and no true minimum.", "top_above_the_reactants_eV": {"rev-vdW-DF2": 0.8, "r²SCAN+rVV10": 0.8, "optB88-vdW": 0.81, "RPBE": 0.84, "range": "0.04 eV, 5% of their mean size (0.01 eV without RPBE)"}, "reaction_energy_eV": {"rev-vdW-DF2": -0.41, "r²SCAN+rVV10": -0.54, "optB88-vdW": -0.46, "RPBE": -0.43, "range": "0.13 eV, 28% of their mean size (0.13 eV without RPBE)", "signs": "agree"}, "rates": {"about": "By transition-state theory, at kT/h over the highest in free energy of the top and the two sides, with no tunnelling, diffusion or count of equivalent paths. Where two fragments meet, a constant is per site, and is to be multiplied by both coverages. The adsorbate's atoms vibrate harmonically on a rigid slab, with imaginary modes and those under 50 cm⁻¹ raised to that, which understates the entropy of what is loosely bound.", "°C": [200, 300, 400], "forward": {"rev-vdW-DF2_zero_point_change_to_the_top_eV": -0.18, "rev-vdW-DF2_prefactor_over_the_top_at_300_°C_per_s": "9.5e+12", "log10_rate_constant_per_s": {"rev-vdW-DF2": [6.4, 7.6, 8.4], "r²SCAN+rVV10": [6.3, 7.5, 8.4], "optB88-vdW": [6.2, 7.4, 8.3], "RPBE": [5.9, 7.2, 8.1], "range": [0.5, 0.4, 0.3], "range_without_RPBE": [0.2, 0.2, 0.1]}}, "backward": {"rev-vdW-DF2_zero_point_change_to_the_top_eV": -0.09, "rev-vdW-DF2_prefactor_over_the_top_at_300_°C_per_s": "5.7e+12", "log10_rate_constant_per_s": {"rev-vdW-DF2": [0.8, 2.9, 4.4], "r²SCAN+rVV10": [-0.6, 1.8, 3.5], "optB88-vdW": [0.1, 2.3, 3.9], "RPBE": [0.1, 2.3, 3.9], "range": [1.4, 1.1, 0.9], "range_without_RPBE": [1.4, 1.1, 0.9]}}}, "in_rev-vdW-DF2": {"apart": {"CH3CHCHC*": "C to 1 Ni and 2 Si; C to 1 Si (×2)", "CH3CCHC*": "C to 1 Ni and 2 Si; C to 1 Si", "H*": "H to 1 Si"}, "along_the_path": {"before": {"eV_against_the_top_on_the_structures_mesh": -0.47, "parting_C4–H5_Å": 1.11, "bonded": "C to 1 Ni and 2 Si; C to 1 Si"}, "top": {"eV_against_the_top_on_the_structures_mesh": 0.0, "parting_C4–H5_Å": 1.51, "bonded": "C to 1 Ni and 2 Si; C to 1 Si; H to 1 Si"}, "after": {"eV_against_the_top_on_the_structures_mesh": -0.44, "parting_C4–H5_Å": 2.71, "bonded": "C to 1 Ni and 2 Si; C to 1 Si; H to 1 Si"}}, "at_the_top": {"bonds_to_the_slab_Å": {"C1–Si(s)": [1.86, 1.89], "C1–Ni(s)": [2.1], "C4–Si(s)": [1.93], "H5–Si(s)": [1.71]}, "own_bonds_Å": {"C1–C2": 1.45, "C2–H3": 1.1, "C2–C4": 1.38, "C4–C6": 1.5, "C6–H7": 1.1, "C6–H8": 1.1, "C6–H9": 1.1}, "bader_charge_e": -2.18, "bader_charges_e": {"C1": -1.47, "C2": -0.01, "H3": 0.04, "C4": -0.63, "H5": -0.19, "C6": 0.03, "H7": 0.01, "H8": 0.02, "H9": 0.01}, "work_function_eV": {"clean": 4.92, "with_it": 4.46}, "d_band_centre_of_the_bonded_atoms_when_clean_eV": -2.19, "largest_move_of_a_slab_atom_Å": 0.35, "wavenumbers_cm-1": "903i 115 145 165 254 272 342 424 493 600 644 751 834 906 954 1050 1086 1131 1234 1358 1417 1428 1461 2928 2982 2988 3002", "structure_Å": "C1 0.00 0.00 0.37; C2 0.09 -0.70 1.63; H3 -0.18 -0.16 2.55; C4 0.43 -2.04 1.66; H5 -0.81 -2.59 1.00; C6 0.58 -2.83 2.93; H7 -0.03 -2.41 3.74; H8 1.63 -2.84 3.26; H9 0.28 -3.88 2.78; Ni(s) 0.55 -0.87 -1.46; Si(s) -1.59 0.15 -0.59; Si(s) 1.56 0.87 -0.27; Si(s) 1.36 -2.44 0.02; Si(s) -1.82 -3.29 -0.19"}}, "run_times": ["a search for a fragment's poses with the learned potential PET-MAD (99 atoms): 670 s on 16 vCPUs (AMD EPYC).", "a search for a step's saddles with the learned potential PET-MAD (99 atoms): 1,479 s on 16 vCPUs (AMD EPYC).", "rev-vdW-DF2 search for a saddle and its ends in our DFT code, with the learned potential PET-MAD choosing the steps (99 atoms): 893 s on 16 vCPUs (AMD EPYC).", "rev-vdW-DF2 relaxation of a slab in our DFT code (90 atoms): 40 s on 16 vCPUs (AMD EPYC).", "rev-vdW-DF2 single point on a slab in our DFT code, with a search for lower electronic states, 3 runs (90 to 99 atoms): 27 to 397 s each on 16 vCPUs (AMD EPYC).", "r²SCAN+rVV10 single point on a slab in our DFT code, with a search for lower electronic states, 2 runs (90 to 99 atoms): 126 to 174 s each on 16 vCPUs (AMD EPYC).", "optB88-vdW single point on a slab in our DFT code, with a search for lower electronic states, 2 runs (90 to 99 atoms): 44 to 69 s each on 16 vCPUs (AMD EPYC).", "RPBE single point on a slab in our DFT code, with a search for lower electronic states, 2 runs (90 to 99 atoms): 29 to 59 s each on 16 vCPUs (AMD EPYC).", "searches for saddles and their ends with a learned potential, and not DFT (99 atoms): 12 s on one shared H100.", "rev-vdW-DF2 force constants of an adsorbate by finite differences in our DFT code, 2 runs (99 atoms): 625 to 737 s each on 16 vCPUs (AMD EPYC)."]}